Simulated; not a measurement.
{"formula": "MgAs4", "space_group": "P4_12_12", "property": "point defect", "of": {"defect": "S on As's site", "site": ["As", "8b", 0.0205, 0.9007, 0.1251]}, "method": {"name": "HSE06 supercell at one k-point, with the atoms held where r²SCAN left them after a search in PBEsol, and corrected for its size", "program": "VASP 6.6.1, with our DFT code for the band gap and the permittivities, and pydefect 0.10.1 for the correction"}, "notes": ["Charges from +1 to −1 were calculated, in a supercell of 80 atoms whose images lie 10.9 Å apart. There, at one mean-value k-point, away from Γ, VASP relaxed twelve defect structures with PBEsol, and then, with r²SCAN, the best at each charge that the defect held. A relaxation stops, often at its first step in the second functional, once it is predicted to gain under 4 meV more in the first or 8 meV in the second, and that gain is counted. One that runs out of steps may have up to 50 meV left. The size correction (after Kumagai and Oba) uses a static permittivity of 12.5 to 15.4 by axis. Of two sites it is on the one that is lowest at a charge of +1, by 0.74 eV in PBEsol. Its other charges were started only there, and on another site its levels may differ.", "Only the nearest neighbours are listed, so longer bonds may be left out.", "The remaining notes are on the crystal's structure and ground state.", "The gap in r²SCAN is typically 20 to 30% too narrow, by our tests."], "structure": {"cell": {"a": 5.435, "c": 15.895}, "sites": [["Mg", "4a", 0.1974, 0.1974, 0], ["As", "8b", 0.0205, 0.9007, 0.1251], ["As", "8b", 0.0692, 0.676, 0.7975]], "relaxed_in": "r²SCAN", "starting_structure": "a measured one from the Crystallography Open Database"}, "values": {"host_band_gap_eV": 1.47, "stable_charges": [1, 0, -1], "transition_levels": [{"charges": "+1/0", "above_valence_band_eV": 1.03, "below_conduction_band_eV": 0.44}, {"charges": "0/-1", "above_valence_band_eV": 1.34, "below_conduction_band_eV": 0.13}]}, "ground_state": {"method": "r²SCAN", "program": "our DFT code", "energy_above_hull_meV_per_atom": 0, "magnetic_order": "none"}, "notes_on_the_results": {"notes": ["VASP then ran HSE06 on three of the defect's structures and on the perfect cell, with the atoms held. Those are the states that were stable in r²SCAN or might become so, and the hybrid hasn't tested any other charge. The valence-band top is the perfect cell's highest level, moved by r²SCAN's step from its k-point to the true top, and the gap of 1.5 eV is HSE06's by our DFT code.", "As the Fermi level rises through the gap, the defect's charge goes from +1 to 0, then −1. (+1/0) lies 1.03 eV above the valence-band top and 0.44 eV below the conduction-band bottom. (0/−1) lies 1.34 eV above the valence-band top and 0.13 eV below the conduction-band bottom.", "Counting from the valence-band top, the study from r²SCAN's energies, in the same gap, has (+1/0) at 0.93 eV; (0/−1) at 1.29 eV.", "At a charge of +1, it has 2 As at 2.35 Å and 2 Mg at 2.80 Å, where As had 2 As at 2.43 Å and 2 Mg at 2.74 Å. At a charge of 0, with one unpaired electron and 56% of the atoms' spin on one As, it has 1 As at 2.26 Å and 2 Mg at 2.64 Å, where As had 2 As at 2.43 Å and 2 Mg at 2.74 Å (of which 1 As is now 2.92 Å away). At a charge of −1, it has 1 As at 2.24 Å and 2 Mg at 2.54 to 2.63 Å, where As had 2 As at 2.43 Å and 2 Mg at 2.74 Å (of which 1 As is now 3.24 Å away), and lies 0.7 Å off the site."], "on_the_method": {"known_error": "Twenty donors' levels were 0.13 eV from measured ones on average, but the eight deeper than 0.1 eV were 0.3 off and the worst 1.2."}}, "run_times": {"this_property": ["Our DFT code, r²SCAN single point (20 atoms, 18 k-points): 17 s on 4 vCPUs (Intel Xeon).", "Our DFT code, HSE06 single point with band energies (20 atoms, 36 k-points, bands at 3 k-points): 4.5 min on 16 vCPUs (Intel Xeon).", "Our DFT code, r²SCAN single point with band energies (20 atoms, 36 k-points, bands at 4 k-points): 36 s on 4 vCPUs (Intel Xeon).", "Our DFT code, r²SCAN DFPT Γ-point phonons, permittivity and Born charges with their ground state (20 atoms, 50 k-points, further k-points of its own for the field's response): 3.2 min on 16 vCPUs (AMD EPYC).", "pydefect, finite-size charge corrections, 13 runs: 2 to 3 s each on 4 vCPUs, summing to 29 s.", "Its runs, timed or not, include those on the perfect crystal, and the semilocal search for the defect's structures."]}}